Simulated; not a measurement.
{"formula": "Fe2F5·2H2O", "space_group": "C2/c", "property": "lattice thermal conductivity", "of": {"temperature_K": 600}, "method": {"name": "the phonons' Boltzmann equation with three-phonon, four-phonon and isotope scattering but none by spins, and wave-like tunnelling between branches, on forces from r²SCAN+U", "program": "The DFT code, phono3py 4.13 and FourPhonon 1.3, with our own scripts for the force constants", "known_error": "In our tests near 300 K, some in PBEsol, crystals that were too anharmonic for this method or had imaginary modes came out at 0.3 to 4 times the measured value."}, "notes": ["The forces are those of the antiferromagnetic state that was calculated, at 0 K. Heat that the spins carry is left out, and so is their scattering of phonons. That scattering would lower the lattice's part, above all where the spins are disordered. In our test at 300 K, MnF₂, MnO and MnTe, and NiO and Fe₂O₃ with a U, came out at 0.7 to 1.4 times their measured conductivities, but Cr₂O₃ at 3.4 times.", "An element's sites are numbered in the order in which the structure lists them.", "Wavevectors q are in the reciprocal axes of the conventional cell.", "The remaining notes are on the crystal's structure and ground state.", "In our tests on five chlorides and bromides, the gap in r²SCAN with a U was up to 1.5 eV too narrow. We have tested no fluoride, whose gap may be several eV too narrow.", "r²SCAN+U can choose the wrong magnetic order, or give one to a crystal that really has none.", "With a U, an order of the d orbitals can distort a crystal far more than it really does."], "caution": "Some of these results are doubtful; see the notes after them.", "structure": {"cell": {"a": 13.242, "b": 6.562, "c": 7.48, "beta": 123.98}, "sites": [["Fe", "4a", 0, 0, 0], ["Fe", "4c", 0.25, 0.25, 0], ["O", "8f", 0.1875, 0.4478, 0.438], ["H", "8f", 0.1608, 0.3716, 0.3077], ["H", "8f", 0.1654, 0.3664, 0.5198], ["F", "4e", 0, 0.0842, 0.25], ["F", "8f", 0.124, 0.2021, 0.669], ["F", "8f", 0.1256, 0.1996, 0.0774]], "relaxed_in": "r²SCAN+U (U = 2.5 eV on Fe)", "starting_structure": "a measured one from the Crystallography Open Database"}, "values": {"conductivity_W_per_m_K": null}, "ground_state": {"method": "r²SCAN+U", "program": "dft", "energy_above_hull_meV_per_atom": 1, "magnetic_order": "antiferromagnetic", "kind_of_order_is_decided_in_this_method": false}, "notes_on_the_results": {"notes": ["Those differ slightly, which adds to the error of any difference between the runs, and can by itself fail a check.", "The conductivity isn't settled, since in displacements as large as thermal motion's at 600 K the cubic forces are 30.2% of the harmonic ones, and we trust force constants of the lattice at rest only up to 30%. The fitted force constants give no imaginary phonon.", "Its phonons' widths are on average 95.2% of their frequencies, counting none as over 100%, where we trust this perturbation theory only up to 8%. Without four-phonon scattering, whose calculated rates are unsure once they are so high, the mean width would be 11.1%. The solution itself came to 1.64 W/(m K), as a mean over directions. That and the figures below may be far off, and count as no values. In our tests, crystals that were too anharmonic mostly came out at 0.4 to 0.9 times their measured conductivities, but CuI at 4 times. The force constants were fitted to the forces in 70 randomly displaced supercells, with Born charges found by perturbation theory with PBEsol+U, on the crystal as relaxed in that, with a U of 3.5 eV on Fe.", "By direction, the solution came to 1.20 W/(m K) along a, 1.38 along b and 2.99 along c, and its principal values are 0.55, 1.38 and 2.99. The lowest lies 3° from the normal to b and c.", "The heat capacity is 3.26 MJ/(m³ K). In displacements as large as classical thermal motion's, the cubic forces are 30% of the harmonic ones. The strongest bonds set that figure, which says little of a loosely held atom. Over all the modes, most of which carry little heat, the phonons' widths are on average 95.2% of their frequencies, and would be 11.1% without four-phonon scattering. Four-phonon collisions make 85% of the scattering of those that carry the heat.", "Half of the heat is carried by phonons below 42 cm⁻¹, and nine tenths below 237, in a spectrum that reaches 3699 and whose widest gap runs from 1686 to 3596. Half is carried by free paths of over 0.55 nm, in modes that hold 0.31% of the heat capacity. Half is carried by phonons that are faster than 2.8 km/s, and half by those that live longer than 0.19 ps. These medians follow whichever modes still carry the heat, so more scattering can raise them. Those figures are of the mean over directions. In the worst one, half of the heat is carried by modes that hold 0.19% of the heat capacity, and the carriers' velocities have a median component that way of 1.6 km/s, and their lifetimes a median of 0.14 ps. In the best, those are 0.24%, 2.1 km/s and 0.09 ps.", "By frequency, in steps of 50 cm⁻¹ from zero, the shares of the heat are 55, 18, 7, 7, 4 and 5%, with 4% above 300. By branch, counted from the lowest at each wavevector, the first 6 carry 21, 38, 11, 0, 1 and 1%, and the other 72 together 27%.", "These are the 8 modes with the largest shares of the heat on this mesh of 210 wavevectors, each with its number of equivalent wavevectors, its frequency, speed and lifetime, and their joint share: branch 2 at q = (0, 1/7, 0), ×2, 23 cm⁻¹, 3.1 km/s, 2.6 ps, 11.1%; branch 2 at q = (1/3, 1/7, −1/5), ×4, 38 cm⁻¹, 2.8 km/s, 0.81 ps, 6.4%; branch 2 at q = (1/3, 0, −1/5), ×2, 29 cm⁻¹, 2.8 km/s, 1.1 ps, 5.7%; branch 1 at q = (0, 0, 1/5), ×2, 31 cm⁻¹, 2.8 km/s, 1.1 ps, 5.7%; branch 1 at q = (0, 1/7, 0), ×2, 22 cm⁻¹, 3.0 km/s, 0.75 ps, 3.0%; branch 3 at q = (0, 1/7, 0), ×2, 34 cm⁻¹, 4.4 km/s, 0.33 ps, 2.8%; branch 2 at q = (0, 1/7, 1/5), ×4, 42 cm⁻¹, 2.9 km/s, 0.32 ps, 2.8%; branch 1 at q = (1/3, 0, 0), ×2, 31 cm⁻¹, 3.0 km/s, 0.40 ps, 2.3%. The modes nearest Γ also stand for the longer waves that the mesh misses, so their shares, and those of the lowest frequencies, depend on the mesh. The four-phonon rates are sampled at random, so the lifetime and share of a mode that is scattered mostly that way can be far off.", "It would be 79% higher without four-phonon scattering, the same with one isotope of each element, and the same by relaxation times. Tunnelling between modes gives 97% of it, or 1.6 W/(m K), which is left out of the shares of the heat above. In grains of 100 nm, whose walls scatter every phonon, it is 1.64 W/(m K), or 100% as much. That includes 1.6 W/(m K) of tunnelling, which was calculated again with the walls' scattering added to the modes' widths. Of the heat in those grains, tunnelling aside, half is carried below 43 cm⁻¹ and nine tenths below 240, and the lowest three branches carry 69%. With tunnelling, the conductivity within such a grain is 1.20 W/(m K) along a, 1.38 along b and 2.99 along c. Tunnelling isn't calculated again for the mean values without four-phonon scattering and with one isotope of each element, but is held at 1.6 W/(m K).", "By the fitted force constants, the lowest optical mode at Γ is 80 cm⁻¹, with 77% of its kinetic energy on O and 12% on F; and the lowest mode of the waves that double the cell, at the zone-boundary point q = (1, 0, 0), is 41 cm⁻¹, with 52% of its kinetic energy on F (26% on F2 and 26% on F3), 31% on Fe (31% on Fe2) and 14% on O. A mode can be low because its atoms are heavy, so these shares needn't show which atom is held most loosely.", "At 600 K its phonons are strongly damped. Heat then also shifts their frequencies, which is left out, and can change the value by a third or more. The widths and the four-phonon share may be too high, and the conductivity too low, since the crystal has stiff bonds, with phonons up to 3699 cm⁻¹, and where such bonds swing, as in a molecular ion, this method can overstate four-phonon scattering. Hydrogen's zero-point motion is large, and its effect on the force constants is left out. In our test, r²SCAN gave LiH 1.5 times its measured conductivity, and NaH 3 times a pressed pellet's.", "A separate calculation of its harmonic spectrum, by frozen waves, found no imaginary mode at its own wavevectors.", "The remaining notes are on the crystal's structure and ground state.", "The crystal's structure is within 0.1 Å of space group Imma.", "The crystal's relaxation began in space group Imma with 26 atoms in the primitive cell, and didn't keep that symmetry.", "The magnetic order is undecided, since the lowest states are too close to rank with confidence."]}, "run_times": {"this_property": ["Drawing of randomly displaced supercells: 3 s on 4 vCPUs (AMD EPYC).", "r²SCAN+U single point, 73 runs (spin-polarised): from 40 s (78 atoms, 9 k-points) to 11 min (130 atoms, 12 k-points) on 16 vCPUs (AMD EPYC), summing to 2.4 h.", "r²SCAN+U single point, with its SCF unconverged (78 atoms, 9 k-points, spin-polarised): 6.9 min on 16 vCPUs (AMD EPYC).", "r²SCAN+U single point (78 atoms, 9 k-points, spin-polarised): 18 min on 16 vCPUs (AMD EPYC).", "PBEsol+U single point, 2 runs (26 atoms, 36 k-points, spin-polarised): 22 to 28 s each on 4 vCPUs (AMD EPYC).", "PBEsol+U single point, 2 runs (26 atoms, spin-polarised): 28 s (144 k-points) and 34 s (192 k-points) on 16 vCPUs (AMD EPYC).", "PBEsol+U search for the lowest filling of the orbitals (26 atoms, 16 k-points, spin-polarised, light settings): 22 s on 4 vCPUs (AMD EPYC).", "PBEsol+U relaxation (26 atoms, 72 k-points, spin-polarised, 6 steps): 26 s on 16 vCPUs (AMD EPYC).", "PBEsol+U single point with band energies, 2 runs (26 atoms, 144 k-points, spin-polarised): 37 s (bands at 93 k-points) and 54 s (bands at 276 k-points) on 16 vCPUs (AMD EPYC).", "PBEsol+U DFPT permittivity and Born charges with their ground state (26 atoms, 120 k-points, further k-points of its own for the field's response, spin-polarised): 5.4 min on 16 vCPUs (AMD EPYC).", "phono3py and FourPhonon, phonon Boltzmann transport with three-phonon scattering and randomly sampled four-phonon processes, after a fit of force constants to given forces (26 atoms, 210 three-phonon q-points): 7.6 min on 16 vCPUs (AMD EPYC).", "Together these used 49 vCPU-hours."]}}